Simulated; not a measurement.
{"formula": "Ca2ZnWN4", "space_group": "Pmn2_1", "property": "lattice thermal conductivity", "of": {"temperature_K": 300}, "method": {"name": "harmonic phonons by finite displacements in r²SCAN", "program": "Our DFT code for the forces and phonopy 4.13 for the interpolation, with our own scripts for the force constants and sums", "known_error": "In our tests of r²SCAN, 11 of 136 crystals with a measured structure had an imaginary mode, and in 7 crystals whose lowest mode was at 20i to 73i cm⁻¹, VASP's lay within 9 cm⁻¹ of it."}, "notes": ["Wavevectors q are in the reciprocal axes of the conventional cell.", "The values leave out spin–orbit coupling.", "The remaining notes are on the crystal's structure and ground state.", "The gap in r²SCAN is typically 20 to 30% too narrow, by our tests."], "caution": "The crystal's structure or ground state is in some doubt; see the notes after the results.", "values": {"conductivity_W_per_m_K": null}, "structure": {"cell": {"a": 6.98, "b": 6.327, "c": 5.475}, "sites": [["Ca", "4b", 0.2477, 0.1827, 0], ["Zn", "2a", 0, 0.3376, 0.4849], ["W", "2a", 0, 0.6608, 0.9805], ["N", "2a", 0, 0.3963, 0.1231], ["N", "2a", 0, 0.6231, 0.6468], ["N", "4b", 0.2292, 0.8104, 0.0544]], "relaxed_in": "r²SCAN", "starting_structure": "a calculated one from the Alexandria database"}, "ground_state": {"method": "r²SCAN", "program": "our DFT code", "energy_above_hull_meV_per_atom": 58, "magnetic_order": "none"}, "notes_on_the_results": {"notes": ["No conductivity was calculated, since the Boltzmann equation needs every phonon to be real.", "There are imaginary modes at 1 of the 8 wavevectors that were calculated. The lowest calculated mode is 18i cm⁻¹ at q = (0, 1/2, 0). It has 49% of its kinetic energy on W, 20% on Ca, 16% on N and 15% on Zn, and moves the atoms mostly along a. So the crystal would probably distort at 0 K, unless zero-point motion prevents it. Heat can make such a structure stable, which harmonic phonons can't show.", "The remaining notes are on the crystal's structure and ground state.", "The crystal lies 58 meV per atom above another structure of this formula, one from our own calculations in space group P2_1/m."]}, "run_times": {"this_property": ["Our DFT code, r²SCAN single point (16 atoms, 96 k-points): 29 s on 4 vCPUs (AMD EPYC).", "Our DFT code, r²SCAN single point, 118 runs: from 7 s (16 atoms, 96 k-points) to 27 s (32 atoms, 48 k-points) on 16 vCPUs (AMD EPYC), summing to 36 min.", "Our DFT code, r²SCAN DFPT permittivity and Born charges with their ground state (16 atoms, 72 k-points, further k-points of its own for the field's response): 17 s on 16 vCPUs (AMD EPYC).", "phonopy, phonon spectrum and thermal properties from given force constants (16 atoms): 4 s on 4 vCPUs (AMD EPYC).", "phonopy, phonon density of states from given force constants (16 atoms): 2 s on 4 vCPUs (AMD EPYC).", "Together these used 9.8 vCPU-hours."]}}